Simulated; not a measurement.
{"formula": "Y5HfN6", "space_group": "C2/m", "property": "plasma frequency and Fermi velocity", "method": {"name": "r²SCAN", "program": "The DFT code and BoltzTraP2 26.3.1", "known_error": "In our tests on 28 metals, its plasma frequencies missed the measured ones by 13% in the median and were mostly too high, most of all in the magnets Fe and FeSn, at 1.7 and 2.6 times the measured."}, "notes": ["BoltzTraP2 interpolated the bands from 366 irreducible k-points. The sums over the Fermi surface are at 300 K, without spin–orbit coupling. The plasma frequency is Drude's, unscreened. All electrons are taken to have one mean free path λ, which isn't calculated. Correlations that make electrons heavier are left out."], "structure": {"cell": {"a": 5.904, "b": 10.227, "c": 5.9, "beta": 109.48}, "sites": [["Y", "2a", 0, 0, 0], ["Y", "4g", 0, 0.334, 0], ["Y", "4h", 0, 0.1666, 0.5], ["Hf", "2d", 0, 0.5, 0.5], ["N", "4i", 0.2632, 0, 0.7404], ["N", "8j", 0.2385, 0.3416, 0.7401]], "relaxed_in": "r²SCAN", "starting_structure": "a calculated one from the Alexandria database"}, "values": {"plasma_frequency_eV": 3.85, "rms_fermi_velocity_1e5_m_per_s": 7.92, "resistivity_times_mean_free_path_1e-16_ohm_m2": 26.6, "lowest_plasma_frequency_eV": 3.63, "highest_plasma_frequency_eV": 4.18, "resistivity_times_mean_free_path_along_best_axis_1e-16_ohm_m2": 23.0, "resistivity_times_mean_free_path_along_worst_axis_1e-16_ohm_m2": 29.5}, "ground_state": {"method": "r²SCAN", "program": "dft", "energy_above_hull_meV_per_atom": 0, "magnetic_order": "none"}, "notes_on_the_results": {"notes": ["The plasma frequency is 4.18 eV at 10° from [101], 3.71 at 10° from [10−1] and 3.63 along b, with a root mean square of 3.85. On their own k-mesh, these sums have 0.13 states per eV and atom at the Fermi level.", "The resistivity times λ is 23.0 × 10⁻¹⁶ Ω m² at 14° from [101], 28.3 at 14° from [10−1] and 29.5 along b, with a harmonic mean of 26.6.", "The remaining notes are on the crystal's structure and ground state.", "The ground state's Fermi level lies about 1.3 eV above a gap of about 0.4 eV, with 1 electron between them for every 12 atoms."]}, "run_times": {"this_property": ["r²SCAN single point with band energies, 3 runs (12 atoms, 288 k-points): from 12 s (bands at 150 k-points) to 18 s (bands at 366 k-points) on 16 vCPUs (AMD EPYC), summing to 44 s.", "BoltzTraP2, band interpolation and Boltzmann transport, 2 runs (12 atoms, 3 bands): 5 s (366 irreducible k-points) and 6 s (150 irreducible k-points) on 4 vCPUs (AMD EPYC).", "Together these used 12 vCPU-minutes."]}}